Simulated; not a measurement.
{"formula": "Li4ZrIrO6", "space_group": "C2", "property": "refractive index and optical absorption", "method": {"name": "r²SCAN by independent particles, moved to HSE06's gap, without excitons, local fields, phonons or spin–orbit coupling", "program": "dft", "known_error": "We have no test on magnets, and in our tests on 54 other crystals with direct gaps over 1.2 eV, it missed the refractive index measured below the gap by 3% on average."}, "notes": ["Spin–orbit coupling, which is left out, may change the gap and this spectrum.", "The onsets share the error of HSE06's gap. In our one test on a magnet of a 4d or 5d metal HSE06's gap was about 2 eV wider than the measured one, and in 44 magnetic insulators of 3d metals it missed by 0.7 eV on average.", "The remaining notes are on the crystal's structure and ground state.", "The magnetic orders were compared without spin–orbit coupling, which is strong on Ir, and can change which is lowest.", "r²SCAN can choose the wrong magnetic order, or give one to a crystal that really has none."], "caution": "Some of these results are doubtful; see the notes after them.", "structure": {"cell": {"a": 5.198, "b": 8.916, "c": 5.207, "beta": 108.63}, "sites": [["Li", "2a", 0, 0, 0], ["Li", "2a", 0, 0.311, 0], ["Li", "2a", 0, 0.6787, 0], ["Li", "2b", 0, 0.1583, 0.5], ["Zr", "2b", 0, 0.4998, 0.5], ["Ir", "2b", 0, 0.8216, 0.5], ["O", "4c", 0.2444, 0.8259, 0.2697], ["O", "4c", 0.2429, 0.9813, 0.7363], ["O", "4c", 0.2429, 0.6624, 0.7517]], "relaxed_in": "r²SCAN", "starting_structure": "a calculated one from the Open Quantum Materials Database"}, "values": {"refractive_index_at_long_wavelengths": 2.17, "electronic_permittivity": 4.7, "refractive_index_at_589_nm": 2.21, "refractive_index_at_589_nm_by_polarisation": {"at 9° from b": 2.13, "at 53° from c": 2.14, "at 35° from a": 2.38}, "birefringence_at_long_wavelengths": 0.178, "birefringence_at_589_nm": 0.25, "abbe_number": null, "onset_of_direct_absorption_at_1_per_μm_eV": 1.64, "onset_above_band_gap_eV": 0.14, "onset_of_direct_absorption_at_10_per_μm_eV": 2.53, "direct_absorption_at_589_nm_per_μm": 4.5, "efficiency_of_an_ideal_solar_cell_0.5_μm_thick_by_direct_absorption_percent": 20.8}, "ground_state": {"method": "r²SCAN", "program": "dft", "energy_above_hull_meV_per_atom": 39, "magnetic_order": "antiferromagnetic"}, "notes_on_the_results": {"notes": ["Every transition is moved up by 1.30 eV, which makes the least direct gap 1.64 eV, as in HSE06. The band gap in HSE06 is 1.50 eV, and without phonons nothing is absorbed between the two.", "The transition across r²SCAN's least direct gap is forbidden or nearly so: its Kane energy 2|p|²/m is under 0.01 eV. No transition at that point up to 3.0 eV higher has a mean Kane energy of 1 eV.", "The polarisations' onsets lie close together: their spread, from where one reaches 1 per μm to where all do, is 0.01 eV.", "Up to 9 eV, the mean ε₂, smoothed by 0.1 eV, has 7 peaks, of which the lowest in energy and the most prominent are 0.92 at 1.7 eV, 1.9 at 4.5 eV, 3.0 at 6.0 eV and 6.2 at 8.0 eV.", "Light of 589 nm lies above the direct gap, so the index there is the real part of a complex one, which we haven't tested and which can change fast with the wavelength. The mean index rises by 0.4289 from 656 to 486 nm, for an Abbe number of 2.8, which doesn't count, since the crystal absorbs at or near those wavelengths.", "Sunlight (AM1.5G) offers 28.9 mA/cm² above the band gap of 1.50 eV, of which a film 500 nm thick on a mirror, with no reflection at its front, absorbs 18.9 by direct transitions. With only the radiative loss of a perfect absorber with that gap, a film's efficiency would be 20.8%. That is as uncertain as the absorption near the edge.", "The shift exceeds the gap that it corrects, so the strength of the absorption near the edge is uncertain. Where that absorption is strong, the index is uncertain too, even at long wavelengths. In a magnet one shift for all transitions is crude, and those within an ion's own shell, which colour many such crystals, are missing. If p, d or f levels of Ir form a band edge, spin–orbit coupling mixes them, which can brighten a weak or forbidden transition, though not one that parity forbids.", "HSE06 can hold up moments and open a false gap in a compound of a 4d or 5d metal that is really a metal, as many ruthenates and molybdates are.", "The remaining notes are on the crystal's structure and ground state.", "Without a U, the gap in r²SCAN of a compound with moments on an open d shell can be several times too narrow."]}, "run_times": {"this_property": ["HSE06 single point with band energies (24 atoms, 36 k-points, bands at 8 k-points, spin-polarised): 2.2 min on 16 vCPUs (Intel Xeon).", "r²SCAN single point with independent-particle optics (24 atoms, 450 k-points, 154 bands, k·p interpolation between the k-points, spin-polarised): 4.4 min on 16 vCPUs (Intel Xeon).", "r²SCAN single point with independent-particle optics (24 atoms, 450 k-points, 1 k-point for the optics, 47 empty bands, spin-polarised): 2.8 min on 16 vCPUs (AMD EPYC).", "Together these used 2.5 vCPU-hours."]}}